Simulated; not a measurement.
{"formula": "La3InN", "space_group": "Pm-3m", "property": "plasma frequency and Fermi velocity", "method": {"name": "r²SCAN+rVV10", "program": "The DFT code and BoltzTraP2 26.3.1", "known_error": "In our tests on 28 metals, its plasma frequencies missed the measured ones by 13% in the median and were mostly too high, most of all in the magnets Fe and FeSn, at 1.7 and 2.6 times the measured."}, "notes": ["BoltzTraP2 interpolated the bands from 70 irreducible k-points. The sums over the Fermi surface are at 300 K, without spin–orbit coupling. The plasma frequency is Drude's, unscreened. All electrons are taken to have one mean free path λ, which isn't calculated. Correlations that make electrons heavier are left out."], "values": {"plasma_frequency_eV": 3.17, "rms_fermi_velocity_1e5_m_per_s": 4.8, "resistivity_times_mean_free_path_1e-16_ohm_m2": 24.0}, "structure": {"cell": {"a": 5.118}, "sites": [["La", "3c", 0, 0.5, 0.5], ["In", "1a", 0, 0, 0], ["N", "1b", 0.5, 0.5, 0.5]], "relaxed_in": "r²SCAN+rVV10", "starting_structure": "a measured one from the Crystallography Open Database"}, "ground_state": {"method": "r²SCAN+rVV10", "program": "dft", "energy_above_hull_meV_per_atom": 0, "magnetic_order": "none"}, "run_times": {"this_property": ["r²SCAN+rVV10 single point with band energies, 2 runs (5 atoms, 500 k-points): 11 s (bands at 35 k-points) and 13 s (bands at 70 k-points) on 4 vCPUs (Intel Xeon).", "r²SCAN+rVV10 single point with band energies (5 atoms, 500 k-points, bands at 320 k-points): 9 s on 16 vCPUs (AMD EPYC).", "BoltzTraP2, band interpolation and Boltzmann transport, 2 runs (5 atoms, 6 bands): 3 s (35 irreducible k-points) and 3 s (70 irreducible k-points) on 4 vCPUs (Intel Xeon).", "Together these used 4.4 vCPU-minutes."]}}